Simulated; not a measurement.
{"formula": "CsYCdSe3", "space_group": "Cmcm", "property": "relaxed structure and ground state", "method": {"name": "BEEF-vdW", "program": "VASP 6.6.1", "in_general": "The crystal is relaxed with density functional theory in VASP, a plane-wave PAW code, using BEEF-vdW, a nonlocal van der Waals functional that was trained on molecules, solids and surfaces, with spin. DFT starts from a learned potential's guess (PET-MAD or PET-OMat) where that lies near the starting structure, and from the starting structure too where the guess goes far. A few collinear magnetic orders are tried wherever a moment survives, and the relaxation keeps the starting symmetry unless such an order lowers it. All this is at 0 K, for perfectly ordered crystals, without zero-point energy, spin–orbit coupling or a Hubbard U. VASP gives the energies, forces and stresses, and our own optimiser moves the atoms and the cell, with the stress corrected for the finite cutoff."}, "structure": {"cell": {"a": 4.327, "b": 16.439, "c": 11.283}, "sites": [["Cs", "4c", 0, 0.2567, 0.25], ["Y", "4a", 0, 0, 0], ["Cd", "4c", 0, 0.5407, 0.25], ["Se", "4c", 0, 0.9406, 0.25], ["Se", "8f", 0, 0.3833, 0.5443]], "relaxed_in": "BEEF-vdW", "starting_structure": "a measured one from the Crystallography Open Database", "before_relaxation": {"space_group": "Cmcm", "cell": {"a": 4.239, "b": 15.819, "c": 11.064}, "sites": [["Cs", "4c", 0, 0.2576, 0.25], ["Y", "4a", 0, 0, 0], ["Cd", "4c", 0, 0.5423, 0.25], ["Se", "4c", 0, 0.9408, 0.25], ["Se", "8f", 0, 0.3796, 0.5451]]}}, "values": {"volume_Å3_per_atom": 33.44, "density_g_per_cm3": 4.73, "formation_energy_eV_per_atom": -1.401, "band_gap_eV": 2.15, "least_direct_gap_eV": 2.15, "magnetic_order": "none"}, "measured": ["Measured at 153 K: a = 4.239 Å, b = 15.819 Å and c = 11.064 Å (Mitchell et al., Inorganic Chemistry, 2003; COD 4313788). The relaxed volume is 8.2% larger. In the measured cell, the relaxed fractional coordinates put every atom within 0.06 Å of its measured place."], "notes_on_the_results": {"notes": ["Relaxed CsYCdSe₃: space group Cmcm, 12 atoms in the primitive cell, 33.44 Å³ per atom, 4.73 g/cm³", "Neighbours: Cs has 8 Se (2 at 3.72 and 6 at 3.92 Å). Y has 6 Se (4 at 2.93 and 2 at 2.98 Å) [YSe₆ octahedron, angles 85 to 95°]. Cd has 4 Se (2 at 2.64 and 2 at 2.72 Å) [CdSe₄ tetrahedron, angles 105 to 123°]. Se1 has 2 Cd at 2.72 Å, 2 Y at 2.98 Å and 2 Cs at 3.72 Å. Se2 has 1 Cd at 2.64 Å, 2 Y at 2.93 Å and 3 Cs at 3.92 Å. The shortest Y–Cd distance is 3.62 Å.", "Formation energy: −1.401 eV per atom, from bcc Cs (space group Im-3m), hcp Y (space group P6_3/mmc), hcp Cd (space group P6_3/mmc) and trigonal Se (space group P3_121).", "Magnetism: no moments survive from a start with parallel spins.", "Band gap (BEEF-vdW): 2.15 eV, direct, at Γ."]}, "run_times": {"this_calculation": ["VASP, BEEF-vdW single point, 2 runs (12 atoms): 89 s (20 k-points, spin-polarised, light settings) and 96 s (81 k-points) on 16 vCPUs.", "The learned potential PET-OMat, finite-difference Hessian to precondition DFT's relaxation (12 atoms): 13 s on 4 vCPUs (Intel Xeon).", "VASP, BEEF-vdW relaxation (12 atoms, 20 k-points, 3 steps): 2.3 min on 16 vCPUs (Intel Xeon).", "VASP, BEEF-vdW single point with band energies (12 atoms, 24 k-points, bands at 53 k-points): 3.0 min on 16 vCPUs (AMD EPYC).", "Together these used 2.2 vCPU-hours."]}}